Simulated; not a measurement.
{"formula": "Na2MgNpSe4", "space_group": "P2/m", "property": "effective masses", "method": {"name": "r²SCAN without spin–orbit coupling or phonons, as the bare bands' conductivity masses, averaged over each edge's carriers at 300 K", "program": "The DFT code and BoltzTraP2 26.3.1", "known_error": "We have no test on magnets or on bands as narrow as its electrons', whose masses depend strongly on the functional, and whose real carriers often hop as small polarons."}, "notes": ["A carrier's mass is the harmonic mean over directions.", "The distance to the next band is the least at one k-point, among the states within 0.1 eV of the edge.", "The moments are held in their order, which a real crystal may have lost at 300 K. Another order, even of nearly the same energy, can halve or double a heavy mass.", "Values are capped at 50 mₑ. A heavier mass is only rough, and the interpolation's noise can make it far too light.", "In reality an actinide's 5f bands are much changed by spin–orbit coupling and by correlation, which are left out, so the figures for any edge that is made of them are only a rough guide.", "The remaining notes are on the crystal's structure and ground state.", "A partly filled 5f shell has several states in r²SCAN, and a calculation can end in one that is up to 0.1 eV per atom above the lowest, with another gap and another ranking of the magnetic orders.", "The ground state's moments on neptunium are the spins alone, without the orbital moments that spin–orbit coupling brings. The real moments on neptunium, and their order, may be quite different, or they may vanish.", "r²SCAN puts the filled 5f levels of neptunium too high and the empty ones too low, so the real gap may be much wider than r²SCAN's.", "r²SCAN can choose the wrong magnetic order, or give one to a crystal that really has none."], "caution": "Some of these results are doubtful; see the notes after them.", "values": {"electron_mass_mₑ": 8.1, "electron_masses_by_direction_mₑ": {"along b": 3.5, "at 2° from c": 13, "at 2° from the normal to the bc plane": "over 50"}, "electron_density_of_states_mass_mₑ": 8.5, "effective_density_of_conduction_states_at_300_K_per_cm3": 6.2e+20, "distance_to_the_next_conduction_band_of_its_spin_eV": 0.0, "hole_mass_mₑ": 1.7, "hole_masses_by_direction_mₑ": {"along b": 0.61, "at 3° from c": 11, "at 3° from the normal to the bc plane": "over 50"}, "hole_density_of_states_mass_mₑ": 3.0, "effective_density_of_valence_states_at_300_K_per_cm3": 1.3e+20, "distance_to_the_next_valence_band_of_its_spin_eV": 0.19}, "structure": {"cell": {"a": 6.945, "b": 4.109, "c": 7.29, "beta": 108.64}, "sites": [["Na", "1a", 0, 0, 0], ["Na", "1e", 0.5, 0.5, 0], ["Mg", "1f", 0, 0.5, 0.5], ["Np", "1g", 0.5, 0, 0.5], ["Se", "2m", 0.2374, 0, 0.7204], ["Se", "2n", 0.2531, 0.5, 0.2693]], "relaxed_in": "r²SCAN", "starting_structure": "a calculated one from the Alexandria database"}, "ground_state": {"method": "r²SCAN", "program": "dft", "energy_above_hull_meV_per_atom": 15, "magnetic_order": "antiferromagnetic"}, "notes_on_the_results": {"notes": ["Electrons: 3.52 mₑ along b, 12.9 at 2° from c and 150 at 2° from the normal to the bc plane, with a harmonic mean of 8.14. Their density-of-states mass, with all bands and valleys, is 8.50 mₑ. At the edge's own wavevector, the next band of its spin lies 0.05 eV higher. Among the states within 0.1 eV of the edge, that vertical distance falls to zero.", "Holes: 0.61 mₑ along b, 11.4 at 3° from c and 50 at 3° from the normal to the bc plane, with a harmonic mean of 1.72. Their density-of-states mass, with all bands and valleys, is 3.04 mₑ. At the edge's own wavevector, the next band of its spin lies 0.37 eV lower. Among the states within 0.1 eV of the edge, that vertical distance falls to about 0.19 eV.", "The gap of these bands, 1.09 eV, is well under HSE06's, 2.04, so their edges may be other states than the real ones, or have other shapes.", "The magnetic cell is twice as large as the crystal's primitive cell. That folds the bands, so the next band can be the same one, brought from another wavevector."]}, "run_times": {"this_property": ["r²SCAN single point with band energies, 5 runs (16 atoms, 100 k-points, spin-polarised): from 79 s (bands at 46 k-points) to 5.0 min (bands at 290 k-points) on 16 vCPUs (Intel Xeon), summing to 15 min.", "BoltzTraP2, band interpolation and Boltzmann transport (16 atoms, 14 bands, 551 irreducible k-points): 10 s on 4 vCPUs (Intel Xeon).", "Together these used 4.0 vCPU-hours."]}}